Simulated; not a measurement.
{"formula": "CaTiO3", "space_group": "R-3", "property": "elastic stiffness", "method": {"name": "r²SCAN, from the stresses under strains of about 1% with the atoms relaxed, at 0 K", "program": "dft", "known_error": "In our tests of r²SCAN on semiconductors and insulators without moments, the bulk modulus was typically 6% from the measured one (167 crystals), and the shear modulus 4%, mostly too high (57)."}, "notes": ["The constants are the independent ones, in Voigt's notation, with x along a and y in the plane of a and b.", "The first three moduli are a polycrystal's, as Hill's means of Reuss's and Voigt's bounds, and they give the sound speeds and the Debye temperature. The hydrostatic bulk modulus is a single crystal's, in the limit of zero pressure. The minimum conductivity is Cahill's estimate of what vibrations alone would carry in the same solid fully disordered, at high temperature, and isn't the crystal's.", "An elastically stable crystal can still have unstable vibrations.", "The remaining notes are on the crystal's structure and ground state.", "In a wide-gap oxide of Ti, V, Nb, Ta, Mo or W, the gap in r²SCAN is typically 0 to 15% below the measured edge of absorption, by our tests."], "values": {"bulk_modulus_GPa": 151, "shear_modulus_GPa": 65.9, "young_modulus_GPa": 173, "poisson_ratio": 0.31, "elastically_stable": true, "elastic_constants_GPa": {"C11": 281, "C12": 135, "C13": 83.8, "C33": 215, "C44": 61.6, "C14": 7.3, "C15": 24.3}, "density_g_per_cm3": 3.73, "hydrostatic_bulk_modulus_GPa": 148, "bulk_modulus_bounds_GPa": [148, 154], "shear_modulus_bounds_GPa": [61.0, 70.9], "universal_anisotropy_index": 0.85, "bulk_over_shear_modulus": 2.28, "young_moduli_along_x_y_z_GPa": [185, 185, 181], "linear_compressibilities_along_x_y_z_per_TPa": [1.74, 1.74, 3.3], "longitudinal_sound_speed_km_per_s": 7.99, "transverse_sound_speed_km_per_s": 4.2, "mean_sound_speed_km_per_s": 4.7, "debye_temperature_K": 610, "minimum_lattice_thermal_conductivity_W_per_m_K": 1.7}, "measured": ["Measured on CaTiO3 (perovskite, Pnma): Debye temperature 750 K (from elastic constants, from room-temperature mean sound velocity).", "Measured on CaTiO3 (Pnma): Debye temperature 750 K (calorimetric, from low-temperature heat capacity).", "Measured on CaTiO3 (perovskite, Pnma): Poisson's ratio 0.25.", "Measured on CaTiO3 (Pnma): bulk modulus 167.1 GPa (polycrystal, pulse-echo ultrasonics).", "Measured on CaTiO3 (Pnma): bulk modulus 170 GPa (in situ X-ray diffraction equation of state).", "Measured on CaTiO3 (Pnma): bulk modulus 180.6 GPa (X-ray diffraction in a diamond-anvil cell).", "Measured on CaTiO3 (perovskite, orthorhombic, Pnma): density 4.01 g/cm³.", "Measured on CaTiO3 (perovskite, Pnma): density 4020 kg/m³, or 4.02 g/cm³.", "Measured on CaTiO3 (perovskite, Pnma): density 4 g/cm³ (specific gravity).", "Measured on CaTiO3 (perovskite, Pnma): longitudinal speed of sound 8.84 km/s (isotropic aggregate value).", "Measured on CaTiO3 (perovskite, Pnma): longitudinal speed of sound 8.84 km/s (isotropic aggregate).", "Measured on CaTiO3 (orthorhombic, Pnma): longitudinal speed of sound 8.84 km/s (polycrystal).", "Measured on CaTiO3 (Pnma): shear modulus 106 GPa (ultrasonic interferometry).", "Measured on CaTiO3 (perovskite, Pnma): shear modulus 104 GPa (isotropic aggregate).", "Measured on CaTiO3 (perovskite, Pnma): transverse speed of sound 5.07 km/s (isotropic aggregate value).", "Measured on CaTiO3 (perovskite, Pnma): transverse speed of sound 5.07 km/s (isotropic aggregate)."], "structure": {"cell": {"a": 5.285, "c": 15.009}, "sites": [["Ca", "6c", 0, 0, 0.1369], ["Ti", "6c", 0, 0, 0.3504], ["O", "18f", 0.0099, 0.3986, 0.9252]], "relaxed_in": "r²SCAN", "starting_structure": "a calculated one from the Materials Project"}, "ground_state": {"method": "r²SCAN", "program": "dft", "energy_above_hull_meV_per_atom": 49, "magnetic_order": "none"}, "notes_on_the_results": {"notes": ["The remaining notes are on the crystal's structure and ground state.", "The crystal lies 49 meV per atom above another structure of this formula, a measured one (COD 1567488) in space group Pnma."]}, "run_times": {"this_property": ["r²SCAN relaxation in a fixed cell for the elastic constants, 4 runs (10 atoms, 196 k-points): from 12 s (4 steps) to 15 s (5 steps) on 16 vCPUs (AMD EPYC), summing to 55 s."]}}